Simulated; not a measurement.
{"formula": "MnCo2Al4", "space_group": "R-3m", "property": "relaxed structure and formation energy", "method": {"name": "r²SCAN", "program": "dft", "known_error": "On magnetic metals in our tests, it missed measured formation enthalpies by 0.08 eV per atom and volumes by 2% on average. Its competing phases and elements may have used one too. Put on one zero, their energies agreed within 0.13 meV per atom in nine of ten, but about one magnetic run in fifty ended in another state."}, "notes": ["A learned potential took the relaxation's first steps, and DFT finished it. No distortion of lower symmetry was looked for, except any that an order of spins or orbitals brings, so the crystal may be unstable against one.", "The hull is built from a list of measured and predicted phases of these elements, in the same method. Most of those were relaxed by a learned potential and then loosely by DFT, which in a few left the potential's cell as it was.", "In our tests the cohesive energies of 22 transition metals missed by 0.4 eV per atom on average, and a compound carries its elements' errors in proportion.", "The states at the Fermi level are averaged over about 0.1 eV.", "A label such as Al1 counts that element's sites, in the structure's order.", "The formation energy is relative to antiferromagnetic δ-Mn (lower in r²SCAN than its usual form), ferromagnetic fcc Co (lower in r²SCAN than its usual form) and fcc Al.", "Our list of phases has no other structure of this formula, so none was compared.", "r²SCAN puts the magnetic metals Cr, Fe and Co too low in energy beside many of their compounds, so one that has been made can seem unstable, most of all where that element is among its competing phases. In our tests, the formation energies of CoSb, Co₂P, Zr₂Co, HfCo₂, FeGe, FeSi and Cr₃Si lay about 0.1 to 0.2 eV per atom above measured ones, but those of Pt's alloys with Cr or Fe (CrPt₃, FePt, FePt₃ and Fe₃Pt) lay about as far below.", "r²SCAN can give a metal moments that are too large, or that the real one lacks, and can choose the wrong order."], "structure": {"cell": {"a": 4.072, "c": 19.347}, "sites": [["Mn", "3a", 0, 0, 0], ["Co", "6c", 0, 0, 0.2584], ["Al", "6c", 0, 0, 0.1326], ["Al", "6c", 0, 0, 0.3897]], "relaxed_in": "r²SCAN", "before_relaxation": {"source": "a calculated one from the Alexandria database", "space_group": "R-3m", "cell": {"a": 4.092, "c": 19.497}, "sites": [["Mn", "3a", 0, 0, 0], ["Co", "6c", 0, 0, 0.2578], ["Al", "6c", 0, 0, 0.1319], ["Al", "6c", 0, 0, 0.3878]]}}, "values": {"formation_energy_eV_per_atom": -0.413, "energy_above_hull_meV_per_atom": 21, "cohesive_energy_eV_per_atom": 4.28, "band_gap_eV": 0.0, "states_at_fermi_level_per_eV_per_atom": 0.33, "unenhanced_sommerfeld_coefficient_mJ_per_K2_per_mol_of_atoms": 0.77, "density_g_per_cm3": 5.03, "volume_Å3_per_atom": 13.23, "magnetic_order": "antiferromagnetic", "kind_of_order_is_decided_in_this_method": true, "net_moment_μB_per_formula_unit": 0.0, "dimensions_of_bonding": 3, "is_polar": false, "nearest_neighbours_Å": {"Co–Al": 2.38, "Mn–Al": 2.56}, "neighbours": {"Mn": "8 Al (2 at 2.56 and 6 at 2.59 Å) and 6 Co at 2.76 Å", "Co": "8 Al at 2.38 to 2.60 Å and 3 Mn at 2.76 Å", "Al1": "4 Co (1 at 2.43 and 3 at 2.60 Å), 1 Mn at 2.56 Å and 6 Al (3 at 2.70 and 3 at 2.78 Å)", "Al2": "4 Co (3 at 2.38 and 1 at 2.54 Å), 3 Mn at 2.59 Å and 3 Al at 2.78 Å"}, "shortest_distances_of_other_pairs_Å": {"Co–Co": 3.73}, "lowest_mixture_of_other_formulas": [{"formula": "CoAl", "space_group": "Pm-3m", "share_of_atoms": 0.381, "formation_energy_eV_per_atom": -0.537, "structure_is_from": "the Materials Project"}, {"formula": "Co2Al5", "space_group": "P6_3/mmc", "share_of_atoms": 0.333, "formation_energy_eV_per_atom": -0.408, "structure_is_from": "the Materials Project"}, {"formula": "MnAl", "space_group": "P4/mmm", "share_of_atoms": 0.286, "formation_energy_eV_per_atom": -0.324, "structure_is_from": "the Materials Project"}], "energy_above_that_mixture_meV_per_atom": 21}, "notes_on_the_results": {"notes": ["The relaxed crystal is itself among the listed phases, one from Alexandria."]}, "run_times": {"relaxation_and_ground_state": ["The learned potential PET-OMat, first guess at the structure, which DFT may not use (7 atoms): 7 s on 4 vCPUs (Intel Xeon).", "r²SCAN single point, 4 runs (spin-polarised): from 6 s (7 atoms, 108 k-points) to 8 s (14 atoms, 256 k-points, light settings) on 4 vCPUs, summing to 27 s.", "r²SCAN single point, 7 runs (spin-polarised): from 7 s (7 atoms, 1,323 k-points) to 13 s (28 atoms, 128 k-points, light settings) on 16 vCPUs (AMD EPYC), summing to 66 s.", "r²SCAN relaxation, 2 runs (spin-polarised): 9 s (7 atoms, 500 k-points, 5 steps) and 15 s (14 atoms, 675 k-points, 4 steps) on 16 vCPUs.", "r²SCAN single point with band energies (14 atoms, 675 k-points, bands at 144 k-points, spin-polarised): 17 s on 16 vCPUs (Intel Xeon).", "Together these used 31 vCPU-minutes."]}}